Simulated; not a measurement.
{"formula": "Zr2Pd9Cu", "space_group": "P4/mmm", "property": "electric field gradients and quadrupole couplings", "method": {"name": "r²SCAN", "program": "our DFT code", "known_error": "In our tests on 74 crystals, 83 quadrupole couplings of various elements lay typically 10% from the measured ones, and within 25% four times in five, though small ones can be far off."}, "notes": ["The gradients are for atoms at rest. Vzz is the tensor's principal value of largest size. A coupling is the size of eQVzz/h, for the isotope's tabulated quadrupole moment Q (Stone, IAEA, INDC(NDS)-0833, 2021). A site's number counts its element's sites in the structure's order."], "caution": "Some of these results are doubtful; see the notes after them.", "values": {"sites": {"Zr": {"Vzz_1e21_V_per_m2": -0.27, "asymmetry": 0.0, "isotope": "91Zr", "quadrupole_coupling_size_MHz": 1.13, "highest_NQR_line_MHz": 0.339}, "Pd1": {"Vzz_1e21_V_per_m2": -1.99, "asymmetry": 0.0, "isotope": "105Pd", "quadrupole_coupling_size_MHz": 31.7, "highest_NQR_line_MHz": 9.51}, "Pd2": {"Vzz_1e21_V_per_m2": -9.0, "asymmetry": 0.47, "isotope": "105Pd", "quadrupole_coupling_size_MHz": 144, "highest_NQR_line_MHz": 41.4}, "Pd3": {"Vzz_1e21_V_per_m2": -9.81, "asymmetry": 0.0, "isotope": "105Pd", "quadrupole_coupling_size_MHz": 157, "highest_NQR_line_MHz": 47.0}, "Pd4": {"Vzz_1e21_V_per_m2": -6.14, "asymmetry": 0.25, "isotope": "105Pd", "quadrupole_coupling_size_MHz": 98.1, "highest_NQR_line_MHz": 29.1}, "Cu": {"Vzz_1e21_V_per_m2": 0.42, "asymmetry": 0.0, "Vzz_axis": "along c", "isotope": "63Cu", "quadrupole_coupling_size_MHz": 2.25, "highest_NQR_line_MHz": 1.12}}}, "structure": {"cell": {"a": 3.973, "c": 11.744}, "sites": [["Zr", "2g", 0, 0, 0.3243], ["Pd", "1c", 0.5, 0.5, 0], ["Pd", "2e", 0, 0.5, 0.5], ["Pd", "2h", 0.5, 0.5, 0.332], ["Pd", "4i", 0, 0.5, 0.1621], ["Cu", "1a", 0, 0, 0]], "relaxed_in": "r²SCAN", "starting_structure": "a calculated one from the Alexandria database"}, "ground_state": {"method": "r²SCAN", "program": "our DFT code", "energy_above_hull_meV_per_atom": 12, "magnetic_order": "none"}, "notes_on_the_results": {"notes": ["At Cu, a coarser mesh of k-points changes the gradient by 7%.", "By Löwdin's projections, Cu's d orbitals hold 9.77 electrons, and dxy + dx²−y² − (dxz + dyz)/2 − dz² is −0.01, with z along the axis of Vzz. These counts move charge from anions to cations, so they compare only between sites with like neighbours, and to about 0.03 electron. A positive imbalance makes Vzz more positive, but uneven p orbitals, which aren't counted, often outweigh it.", "The gradient at Pd1, Pd2, Pd3 and Pd4 is what is left of large parts that cancel. In our repeats of gradients over 0.3 × 10²¹ V/m² that passed our other checks, our DFT code's and VASP's sizes differed by over a quarter at 3 of 36 sites of Pd and 12 of 55 of Pt.", "At Zr, Pd1, Pd2, Pd3 and Pd4, a coarser mesh of k-points may change the gradient by up to a quarter, or by 0.04 × 10²¹ V/m² where it is small."]}, "run_times": {"this_property": ["Our DFT code, r²SCAN single point with electric field gradients (12 atoms, 1,014 k-points): 21 s on 16 vCPUs (AMD EPYC).", "Our DFT code, r²SCAN single point with electric field gradients (12 atoms, 486 k-points): 33 s on 4 vCPUs (Intel Xeon).", "Our DFT code, r²SCAN single point (12 atoms, 486 k-points): 42 s on 4 vCPUs (AMD EPYC).", "Together these used 11 vCPU-minutes."]}}